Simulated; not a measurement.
{"formula": "La2RuSn2", "space_group": "C2/m", "property": "Mössbauer parameters", "of": {"nucleus": "119Sn"}, "method": {"name": "r²SCAN", "program": "dft", "known_error": "In our tests its isomer shifts missed 27 measured ones by 0.12 mm/s on average, and its splittings were typically a quarter off, and too large for tin(II)."}, "notes": ["The parameters are for atoms at rest. Velocities are for the γ ray of 23.87 keV. The splitting has the sign of eQVzz, for the excited level's tabulated quadrupole moment Q of −132 mb (Stone, IAEA, INDC(NDS)-0833, 2021). A site's number counts its element's sites in the structure's order.", "The hyperfine field rests on the calculated magnetic order, leaves out its orbital and dipolar parts, and isn't given as a value. At Sb in Pd₂MnSb it was 15% too large (Phys. Rev. C 13, OSTI 7362589).", "The isomer shift is against CaSnO₃ or SnO₂, from the density at the nucleus by a straight line that is fitted to the measured shifts of 27 sites. How well it ranks similar crystals hasn't been tested.", "Spin–orbit coupling is left out, which can move the gradients at and beside Sn. In our tests it moved some heavy elements' by next to nothing, and Bi's in Bi₂Se₃ by over half.", "The gradients are those of the magnetic state, whose order, uneven filling of the orbitals or slight distortion can give a site a gradient or an asymmetry that the structure's symmetry forbids."], "caution": "The crystal's structure or ground state is in some doubt; see the notes after the results.", "structure": {"cell": {"a": 11.783, "b": 4.696, "c": 11.538, "beta": 120.52}, "sites": [["La", "4i", -0.0087, 0, 0.1661], ["La", "4i", 0.1856, 0, 0.603], ["Ru", "4i", 0.2764, 0, 0.1167], ["Sn", "4i", 0.3419, 0, 0.9265], ["Sn", "4i", 0.4976, 0, 0.6327]], "relaxed_in": "r²SCAN", "starting_structure": "a guess, made by putting other elements into a structure that a learned potential had relaxed, and scaling its cell"}, "values": {"sites": {"Sn1": {"isomer_shift_mm_per_s": 1.82, "quadrupole_splitting_mm_per_s": -1.19, "Vzz_1e21_V_per_m2": 13.3, "asymmetry": 0.69, "Vzz_axis": "at 64° to its shortest bond (to Ru)", "contact_hyperfine_field_T": null}, "Sn2": {"isomer_shift_mm_per_s": 1.89, "quadrupole_splitting_mm_per_s": -1.16, "Vzz_1e21_V_per_m2": 13.9, "asymmetry": 0.21, "Vzz_axis": "towards a neighbouring Sn", "contact_hyperfine_field_T": null}}, "mean_isomer_shift_mm_per_s": 1.86}, "ground_state": {"method": "r²SCAN", "program": "dft", "energy_above_hull_meV_per_atom": 76, "magnetic_order": "ferromagnetic", "kind_of_order_is_decided_in_this_method": false}, "notes_on_the_results": {"notes": ["At Sn1 the calculation gives a contact hyperfine field of +0.9 T, counted as positive along the crystal's net spin moment.", "At Sn2 the calculation gives a contact hyperfine field of −1.6 T, counted as positive along the crystal's net spin moment.", "By Löwdin's projections, Sn1's valence shell holds 1.35 s and 2.82 p electrons, of which the p orbital along the axis of Vzz holds 0.87 electrons, and the two across it 0.98 each on average; Sn2's valence shell holds 1.36 s and 2.98 p electrons, of which the p orbital along the axis of Vzz holds 0.86 electrons, and the two across it 1.06 each on average. These counts move charge from anions to cations, so they compare only between sites with like neighbours, and to about 0.03 electron. In our tests an imbalance of under 0.2 electron followed the gradient poorly. In a few test crystals an s electron was worth about +3.6 mm/s of shift, and a p electron −0.4.", "The remaining notes are on the crystal's structure and ground state.", "The magnetic order is undecided, since the lowest states are too close to rank with confidence. DFT often gives a metal weak moments that the real one lacks, so this one's may not be real."]}, "run_times": {"this_property": ["r²SCAN single point with electric field gradients, 2 runs (10 atoms, spin-polarised): 2.0 min (800 k-points) and 3.0 min (1,512 k-points) on 16 vCPUs (AMD EPYC).", "r²SCAN single point (10 atoms, 384 k-points, spin-polarised): 1.8 min on 16 vCPUs (AMD EPYC).", "Together these used 1.8 vCPU-hours."]}}